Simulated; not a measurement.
{"fragment": "CCHCH(O)CHCHC", "formula": "C6H4O", "face": "Ru(10-15)", "about": "Part of a network of reactions for the thermal atomic layer deposition of Ru on itself. The slab was cut from the crystal at rev-vdW-DF2's lattice (a = 2.711, c = 4.276 Å), and is 7.2 Å thick, with its lowest 50% of atoms held. It has narrow (0001) terraces, between steps of both close-packed sorts. In rev-vdW-DF2's tests of this slab with Cl, CO and an adatom, a finer k-mesh than the energies' moved an energy of adsorption by up to 0.01 eV (0.6%), a wider cell (where the site was the same) by 0.01 eV (0.6%), and more held layers by 0.13 eV (7.0%), where the percentages are of those energies' mean size.", "method": "Plane-wave PAW DFT. rev-vdW-DF2 made the structures and vibrations, from starts that learned potentials proposed, and r²SCAN+rVV10, optB88-vdW and RPBE are single points on those structures. optB88-vdW is close kin to rev-vdW-DF2, so their agreement shows little, and RPBE has no dispersion, so it binds large fragments too weakly. A star marks what is adsorbed. Each fragment is alone in its cell on a clean face, where a film that grows is crowded and rough. Energies are electronic, with no zero-point energy unless they say so. The slab is Ru80, with its lowest 40 atoms held, in a cell of 1.35 nm² by 22.5 Å, with a dipole correction. Its k-mesh is 2×2 shifted for structures and 3×3 for energies, which are extrapolated from a Gaussian smearing of 0.2 eV. Each energy had a search for lower electronic states. rev-vdW-DF2's also tested for a magnet, and the other methods have spin only where it found one. Free molecules and solids were relaxed in rev-vdW-DF2 too, in cells and meshes of their own, and each method has one cutoff for them and the slab. Atoms count as bonded within 1.22 times the sum of their covalent radii plus 0.1 Å, and hollows of different stacking aren't told apart. Wavenumbers are with the slab held still, so by the reduced mass the stretch of a bond to one of its atoms is too low, by up to about half where that atom is much the lighter.", "search": "The learned potential PET-MAD relaxed 112 starts, which were made by docking it at random sites. It then tried 96 changes to the lowest. Another learned potential relaxed 144 more starts. DFT relaxed 5 of the proposed structures.", "known_errors": ["Against 9 binding energies of H, O and small molecules on Ru, Rh and Ir, derived from measurements, the mean absolute error was 0.33 eV (29% of the mean size) in rev-vdW-DF2, 0.49 (43%) in r²SCAN+rVV10, 0.33 (29%) in optB88-vdW and 0.29 (25%) in RPBE. In rev-vdW-DF2, all of them were too strong. RPBE's error is mostly that of NH₃ and two alkanes, which it binds too weakly or not at all. In rev-vdW-DF2, 7 differences between them of over 0.2 eV (0.61 on average) were 25% off, and 100% had the right sign. So rev-vdW-DF2 missed our pass mark (0.2 eV and 25%, with differences under 50% off and 85% right in sign). Trends between faces are barely tested. No measured case had a halogen, a precursor or a large ligand, or was on Mo or a compound.", "A random 75 early fragments were searched again, about three times as hard and from another seed. In rev-vdW-DF2 that found a state over 0.1 eV lower (3% of a mean formation energy) in 6 of them, by at most 0.8 eV. The larger ones among them had had about 50 to 65 starts on PET-MAD, where later ones have 112."], "first_starts_that_became_something_else_on_PET-MAD": {"CCHCHC(O)CHC* + H*": 16, "CCHCHCHO* + CHC*": 4, "cyclo[CCH(CH(CHC)(O))CH]*": 3, "cyclo[CH(CHC)CH(CHC)O]*": 3, "others": 13}, "formation_energy_eV": {"reaction": "6 CH4(g) + H2O(g) → CCHCH(O)CHCHC* + 11 H2(g)", "rev-vdW-DF2": 5.46, "r²SCAN+rVV10": 6.1, "optB88-vdW": 5.6, "RPBE": 8.28, "range": "2.82 eV, 44% of their mean size (0.64 eV without RPBE)", "signs": "agree"}, "in_rev-vdW-DF2": {"bonded": "C to 3 Ru (×2); C to 1 Ru (×3); O to 2 Ru", "bonds_to_the_slab_Å": {"C1–Ru(s)": [1.99, 2.0, 2.11], "C2–Ru(s)": [2.36], "C4–Ru(s)": [2.21], "O8–Ru(s)": [2.09, 2.13], "C9–Ru(s)": [2.22], "C11–Ru(s)": [2.02, 2.06, 2.07]}, "own_bonds_Å": {"C1–C2": 1.44, "C2–C4": 1.43, "C4–C6": 1.51, "C6–O8": 1.45, "C6–C9": 1.53, "C9–C11": 1.43}, "bader_charge_e": -1.65, "bader_charges_e": {"C1": -0.47, "C2": -0.11, "C4": -0.11, "C6": 0.49, "O8": -0.98, "C9": -0.12, "C11": -0.51}, "work_function_eV": {"clean": 4.87, "with_it": 4.68}, "d_band_centre_of_the_bonded_atoms_when_clean_eV": -1.43, "largest_move_of_a_slab_atom_Å": 0.15, "wavenumbers_cm-1": "186 231 279 297 322 356 389 404 425 475 496 526 576 633 713 752 769 843 880 924 965 1094 1157 1169 1181 1254 1300 1329 1364 2828 2858 2988 2989", "poses_and_their_eV_above_it_on_the_structures_mesh": [["C to 3 Ru (×2); C to 1 Ru (×3); O to 2 Ru", 0.0], ["C to 4 Ru; C to 1 Ru (×3); O to 1 Ru; C to 3 Ru", 0.13], ["C to 4 Ru (×2); C to 1 Ru (×3); O to 2 Ru", 0.22], ["C to 3 Ru (×2); C to 1 Ru (×3); O to 1 Ru", 0.33], ["C to 3 Ru (×2); C to 1 Ru (×3); O to 1 Ru", 0.57]], "structure_Å": "C1 0.00 0.00 0.50; C2 -1.29 -0.37 1.03; H3 -1.94 0.46 1.38; C4 -1.71 -1.69 1.35; H5 -2.64 -1.73 1.95; C6 -0.83 -2.87 1.71; H7 -0.75 -2.90 2.82; O8 0.55 -2.76 1.28; C9 -1.49 -4.18 1.26; H10 -0.97 -5.07 1.65; C11 -2.86 -4.34 0.88; Ru(s) -0.13 -0.01 -1.60; Ru(s) 1.48 -1.26 0.08; Ru(s) 1.19 1.54 0.04; Ru(s) -2.22 -1.55 -0.79; Ru(s) 1.80 -3.88 0.04; Ru(s) -1.85 -4.28 -0.92; Ru(s) -4.20 -3.17 -0.09; Ru(s) -3.84 -5.88 -0.07"}, "run_times": ["a search for a fragment's poses with the learned potential PET-MAD (91 atoms): 1,995 s on 16 vCPUs (Intel Xeon).", "relaxations with a learned potential, and not DFT (91 atoms): 29 s on one shared H100.", "rev-vdW-DF2 relaxation of a slab, 6 runs (80 to 91 atoms): 45 to 643 s each on 16 vCPUs (AMD EPYC, Intel Xeon).", "rev-vdW-DF2 single point on a slab, with a search for lower electronic states, 3 runs (80 to 91 atoms): 29 to 922 s each on 16 vCPUs (AMD EPYC, Intel Xeon).", "r²SCAN+rVV10 single point on a slab, with a search for lower electronic states, 2 runs (80 to 91 atoms): 156 to 203 s each on 16 vCPUs (AMD EPYC).", "optB88-vdW single point on a slab, with a search for lower electronic states, 2 runs (80 to 91 atoms): 54 to 142 s each on 16 vCPUs (AMD EPYC, Intel Xeon).", "RPBE single point on a slab, with a search for lower electronic states, 2 runs (80 to 91 atoms): 37 to 100 s each on 16 vCPUs (AMD EPYC).", "rev-vdW-DF2 force constants of an adsorbate by finite differences in the DFT code, 2 runs (91 atoms): 698 to 2,383 s each on 16 vCPUs (AMD EPYC, Intel Xeon)."]}